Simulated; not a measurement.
{"series": "A film of polar (Pca2₁) Hf₀.₅Zr₀.₅O₂ (001), at the polar bulk's lattice, between Ni(001) electrodes", "what_changes": "the film's thickness", "about": "These values are gathered from the members' own records, and the series may have further members that aren't given here. A pair of members is compared in the methods that have both. The methods disagree on it if two put it in opposite orders, each by more than any stated margin, and it's otherwise too close to tell if one is within that margin. Signs are counted likewise. A percentage is null where the mean size is within the margin. Agreement between methods doesn't show that they're right.", "quantities": [{"quantity": "the upward polarisation in the film's middle, as a share of the bulk's at the same strain, after relaxing from the upward state", "methods_and_checks": ["Each is a shorted, periodic stack at 0 K, relaxed in r²SCAN+rVV10 in VASP from one domain, with interfaces that the learned potential PET-MAD proposed. The other methods are single points on that structure. The electrodes are strained onto the film, by amounts and in cells that can differ between members. An alloy is one ordered arrangement. A stack with an electrode of pure Fe, Co or Ni has collinear spin, and any other has no spin, even if it's magnetic. The barriers' changes on switching also miss our mark. Eight are a mean of 0.7 eV (130%) from measured ones, which is worse than guessing no change. SrRuO₃'s screening length on BaTiO₃ is 2.1 and 3.4 times two measured ones. An electrode twice as thick moved two stacks' changes by 0.05 eV (14 and 10%). Faces of nearly the same energy can have very different barriers, and the search can miss a lower one. Between HfO₂, Hf₀.₅Zr₀.₅O₂ and ZrO₂ on one electrode, beyond the usual shift between those films, 30% of the barriers differed by over 0.25 eV (14% of their mean), and the worst by 2.5 eV, which can reverse the change on switching. So such a difference may come from the face that was found, and not from the film or electrode."], "members": [{"member": "4 cation planes", "note": "It has doubts on its thinness.", "r²SCAN+rVV10": 1.19}, {"member": "6 cation planes", "note": "It has doubts on its thinness.", "r²SCAN+rVV10": 1.09}, {"member": "8 cation planes", "r²SCAN+rVV10": 1.08}, {"member": "10 cation planes", "r²SCAN+rVV10": 1.06}, {"member": "12 cation planes", "r²SCAN+rVV10": 1.05}]}, {"quantity": "the electron barrier at the top electrode, with the polarisation pointing towards it, with HSE06's band edges, in eV", "methods_and_checks": ["Each is a shorted, periodic stack at 0 K, relaxed in r²SCAN+rVV10 in VASP from one domain, with interfaces that the learned potential PET-MAD proposed. The other methods are single points on that structure. The electrodes are strained onto the film, by amounts and in cells that can differ between members. An alloy is one ordered arrangement. A stack with an electrode of pure Fe, Co or Ni has collinear spin, and any other has no spin, even if it's magnetic. A barrier is the distance from the Fermi level to the film's band edge, extrapolated to its outermost cations along the straight line of the electrostatic potential at its middle's atoms, whose slope is the field. In a polar (001) fluorite that line is fitted with a tail from each face, which falls to 31% a plane, so its field is the one that the middle would have without the faces' distortions. The values with HSE06's edges are r²SCAN+rVV10's, moved by HSE06's shift of the edge in the film's bulk, so for one bulk their changes are r²SCAN+rVV10's own. These ideal interfaces miss our marks against measured ones, which are rough, oxidised and full of defects. Our 52 barriers with HSE06's edges are a mean of 0.6 eV (28%) off, counting three that we couldn't calculate as wholly wrong, and their changes between electrodes 0.47 eV (94%), with 71% of signs right. In GaN the Fermi level always came out too near the valence band, by up to 1.2 eV. In our own tests, HSE06 in the whole stack differed from its edges alone by a mean of 0.15 eV, and by up to 0.7 (25%). An electrode twice as thick moved two stacks' barriers by up to 0.07 eV (3%), and Quantum ESPRESSO matched VASP's PBEsol barriers to a mean of 0.01 eV (under 1%). Faces of nearly the same energy can have very different barriers, and the search can miss a lower one. Between HfO₂, Hf₀.₅Zr₀.₅O₂ and ZrO₂ on one electrode, beyond the usual shift between those films, 30% of the barriers differed by over 0.25 eV (14% of their mean), and the worst by 2.5 eV, which can reverse the change on switching. So such a difference may come from the face that was found, and not from the film or electrode."], "members": [{"member": "8 cation planes", "HSE06's edges on r²SCAN+rVV10's line-up": 2.81}, {"member": "10 cation planes", "HSE06's edges on r²SCAN+rVV10's line-up": 2.83}, {"member": "12 cation planes", "HSE06's edges on r²SCAN+rVV10's line-up": 2.82}]}, {"quantity": "the electron barrier at the top electrode, with the polarisation pointing towards it, in eV", "methods_and_checks": ["Each is a shorted, periodic stack at 0 K, relaxed in r²SCAN+rVV10 in VASP from one domain, with interfaces that the learned potential PET-MAD proposed. The other methods are single points on that structure. The electrodes are strained onto the film, by amounts and in cells that can differ between members. An alloy is one ordered arrangement. A stack with an electrode of pure Fe, Co or Ni has collinear spin, and any other has no spin, even if it's magnetic. A barrier is the distance from the Fermi level to the film's band edge, extrapolated to its outermost cations along the straight line of the electrostatic potential at its middle's atoms, whose slope is the field. In a polar (001) fluorite that line is fitted with a tail from each face, which falls to 31% a plane, so its field is the one that the middle would have without the faces' distortions. These ideal interfaces miss our marks against measured ones, which are rough, oxidised and full of defects. Our 52 barriers with HSE06's edges are a mean of 0.6 eV (28%) off, counting three that we couldn't calculate as wholly wrong, and their changes between electrodes 0.47 eV (94%), with 71% of signs right. In GaN the Fermi level always came out too near the valence band, by up to 1.2 eV. In our own tests, HSE06 in the whole stack differed from its edges alone by a mean of 0.15 eV, and by up to 0.7 (25%). An electrode twice as thick moved two stacks' barriers by up to 0.07 eV (3%), and Quantum ESPRESSO matched VASP's PBEsol barriers to a mean of 0.01 eV (under 1%). Faces of nearly the same energy can have very different barriers, and the search can miss a lower one. Between HfO₂, Hf₀.₅Zr₀.₅O₂ and ZrO₂ on one electrode, beyond the usual shift between those films, 30% of the barriers differed by over 0.25 eV (14% of their mean), and the worst by 2.5 eV, which can reverse the change on switching. So such a difference may come from the face that was found, and not from the film or electrode."], "members": [{"member": "8 cation planes", "r²SCAN+rVV10": 2.39, "PBEsol": 2.16, "LDA": 2.12, "RPBE": 2.22}, {"member": "10 cation planes", "r²SCAN+rVV10": 2.41, "PBEsol": 2.18, "LDA": 2.14, "RPBE": 2.23}, {"member": "12 cation planes", "r²SCAN+rVV10": 2.39, "PBEsol": 2.16, "LDA": 2.12, "RPBE": 2.22}], "agreement": {"margin": 0.05, "all methods": {"on_each_member's_sign": {"agree": 3, "disagree": 0}, "on_each_pair's_order": {"agree": 0, "disagree": 0, "too_close_to_tell": 3}}, "PBEsol against r²SCAN+rVV10": {"on_each_member's_sign": {"agree": 3, "disagree": 0}, "on_each_pair's_order": {"agree": 0, "disagree": 0, "too_close_to_tell": 3}, "mean_difference": -0.23, "mean_absolute_difference_as_percent_of_the_mean_size": 9.6, "mean_absolute_difference_in_changes_between_members_as_percent_of_their_mean_size": null}, "LDA against r²SCAN+rVV10": {"on_each_member's_sign": {"agree": 3, "disagree": 0}, "on_each_pair's_order": {"agree": 0, "disagree": 0, "too_close_to_tell": 3}, "mean_difference": -0.27, "mean_absolute_difference_as_percent_of_the_mean_size": 11.3, "mean_absolute_difference_in_changes_between_members_as_percent_of_their_mean_size": null}, "RPBE against r²SCAN+rVV10": {"on_each_member's_sign": {"agree": 3, "disagree": 0}, "on_each_pair's_order": {"agree": 0, "disagree": 0, "too_close_to_tell": 3}, "mean_difference": -0.173, "mean_absolute_difference_as_percent_of_the_mean_size": 7.2, "mean_absolute_difference_in_changes_between_members_as_percent_of_their_mean_size": null}}}, {"quantity": "the electron barrier at the top electrode, with the polarisation pointing away from it, with HSE06's band edges, in eV", "methods_and_checks": ["Each is a shorted, periodic stack at 0 K, relaxed in r²SCAN+rVV10 in VASP from one domain, with interfaces that the learned potential PET-MAD proposed. The other methods are single points on that structure. The electrodes are strained onto the film, by amounts and in cells that can differ between members. An alloy is one ordered arrangement. A stack with an electrode of pure Fe, Co or Ni has collinear spin, and any other has no spin, even if it's magnetic. A barrier is the distance from the Fermi level to the film's band edge, extrapolated to its outermost cations along the straight line of the electrostatic potential at its middle's atoms, whose slope is the field. In a polar (001) fluorite that line is fitted with a tail from each face, which falls to 31% a plane, so its field is the one that the middle would have without the faces' distortions. The values with HSE06's edges are r²SCAN+rVV10's, moved by HSE06's shift of the edge in the film's bulk, so for one bulk their changes are r²SCAN+rVV10's own. These ideal interfaces miss our marks against measured ones, which are rough, oxidised and full of defects. Our 52 barriers with HSE06's edges are a mean of 0.6 eV (28%) off, counting three that we couldn't calculate as wholly wrong, and their changes between electrodes 0.47 eV (94%), with 71% of signs right. In GaN the Fermi level always came out too near the valence band, by up to 1.2 eV. In our own tests, HSE06 in the whole stack differed from its edges alone by a mean of 0.15 eV, and by up to 0.7 (25%). An electrode twice as thick moved two stacks' barriers by up to 0.07 eV (3%), and Quantum ESPRESSO matched VASP's PBEsol barriers to a mean of 0.01 eV (under 1%). Faces of nearly the same energy can have very different barriers, and the search can miss a lower one. Between HfO₂, Hf₀.₅Zr₀.₅O₂ and ZrO₂ on one electrode, beyond the usual shift between those films, 30% of the barriers differed by over 0.25 eV (14% of their mean), and the worst by 2.5 eV, which can reverse the change on switching. So such a difference may come from the face that was found, and not from the film or electrode."], "members": [{"member": "8 cation planes", "HSE06's edges on r²SCAN+rVV10's line-up": 2.37}, {"member": "10 cation planes", "HSE06's edges on r²SCAN+rVV10's line-up": 2.36}, {"member": "12 cation planes", "HSE06's edges on r²SCAN+rVV10's line-up": 2.36}]}, {"quantity": "the electron barrier at the top electrode, with the polarisation pointing away from it, in eV", "methods_and_checks": ["Each is a shorted, periodic stack at 0 K, relaxed in r²SCAN+rVV10 in VASP from one domain, with interfaces that the learned potential PET-MAD proposed. The other methods are single points on that structure. The electrodes are strained onto the film, by amounts and in cells that can differ between members. An alloy is one ordered arrangement. A stack with an electrode of pure Fe, Co or Ni has collinear spin, and any other has no spin, even if it's magnetic. A barrier is the distance from the Fermi level to the film's band edge, extrapolated to its outermost cations along the straight line of the electrostatic potential at its middle's atoms, whose slope is the field. In a polar (001) fluorite that line is fitted with a tail from each face, which falls to 31% a plane, so its field is the one that the middle would have without the faces' distortions. These ideal interfaces miss our marks against measured ones, which are rough, oxidised and full of defects. Our 52 barriers with HSE06's edges are a mean of 0.6 eV (28%) off, counting three that we couldn't calculate as wholly wrong, and their changes between electrodes 0.47 eV (94%), with 71% of signs right. In GaN the Fermi level always came out too near the valence band, by up to 1.2 eV. In our own tests, HSE06 in the whole stack differed from its edges alone by a mean of 0.15 eV, and by up to 0.7 (25%). An electrode twice as thick moved two stacks' barriers by up to 0.07 eV (3%), and Quantum ESPRESSO matched VASP's PBEsol barriers to a mean of 0.01 eV (under 1%). Faces of nearly the same energy can have very different barriers, and the search can miss a lower one. Between HfO₂, Hf₀.₅Zr₀.₅O₂ and ZrO₂ on one electrode, beyond the usual shift between those films, 30% of the barriers differed by over 0.25 eV (14% of their mean), and the worst by 2.5 eV, which can reverse the change on switching. So such a difference may come from the face that was found, and not from the film or electrode."], "members": [{"member": "8 cation planes", "r²SCAN+rVV10": 1.94, "PBEsol": 1.72, "LDA": 1.69, "RPBE": 1.77}, {"member": "10 cation planes", "r²SCAN+rVV10": 1.94, "PBEsol": 1.72, "LDA": 1.69, "RPBE": 1.76}, {"member": "12 cation planes", "r²SCAN+rVV10": 1.93, "PBEsol": 1.72, "LDA": 1.69, "RPBE": 1.76}], "agreement": {"margin": 0.05, "all methods": {"on_each_member's_sign": {"agree": 3, "disagree": 0}, "on_each_pair's_order": {"agree": 0, "disagree": 0, "too_close_to_tell": 3}}, "PBEsol against r²SCAN+rVV10": {"on_each_member's_sign": {"agree": 3, "disagree": 0}, "on_each_pair's_order": {"agree": 0, "disagree": 0, "too_close_to_tell": 3}, "mean_difference": -0.217, "mean_absolute_difference_as_percent_of_the_mean_size": 11.2, "mean_absolute_difference_in_changes_between_members_as_percent_of_their_mean_size": null}, "LDA against r²SCAN+rVV10": {"on_each_member's_sign": {"agree": 3, "disagree": 0}, "on_each_pair's_order": {"agree": 0, "disagree": 0, "too_close_to_tell": 3}, "mean_difference": -0.247, "mean_absolute_difference_as_percent_of_the_mean_size": 12.7, "mean_absolute_difference_in_changes_between_members_as_percent_of_their_mean_size": null}, "RPBE against r²SCAN+rVV10": {"on_each_member's_sign": {"agree": 3, "disagree": 0}, "on_each_pair's_order": {"agree": 0, "disagree": 0, "too_close_to_tell": 3}, "mean_difference": -0.173, "mean_absolute_difference_as_percent_of_the_mean_size": 9.0, "mean_absolute_difference_in_changes_between_members_as_percent_of_their_mean_size": null}}}, {"quantity": "the top electrode's electron barrier with the polarisation pointing away from it, less that with it pointing towards it, in eV", "methods_and_checks": ["Each is a shorted, periodic stack at 0 K, relaxed in r²SCAN+rVV10 in VASP from one domain, with interfaces that the learned potential PET-MAD proposed. The other methods are single points on that structure. The electrodes are strained onto the film, by amounts and in cells that can differ between members. An alloy is one ordered arrangement. A stack with an electrode of pure Fe, Co or Ni has collinear spin, and any other has no spin, even if it's magnetic. A barrier is the distance from the Fermi level to the film's band edge, extrapolated to its outermost cations along the straight line of the electrostatic potential at its middle's atoms, whose slope is the field. In a polar (001) fluorite that line is fitted with a tail from each face, which falls to 31% a plane, so its field is the one that the middle would have without the faces' distortions. A cubic electrode on a perovskite starts from one registry in both polarities, and otherwise each polarity has its own lowest interfaces. A change in their bonding can outweigh the imperfect screening, and reverse the sign. The barriers' changes on switching also miss our mark. Eight are a mean of 0.7 eV (130%) from measured ones, which is worse than guessing no change. SrRuO₃'s screening length on BaTiO₃ is 2.1 and 3.4 times two measured ones. An electrode twice as thick moved two stacks' changes by 0.05 eV (14 and 10%). Faces of nearly the same energy can have very different barriers, and the search can miss a lower one. Between HfO₂, Hf₀.₅Zr₀.₅O₂ and ZrO₂ on one electrode, beyond the usual shift between those films, 30% of the barriers differed by over 0.25 eV (14% of their mean), and the worst by 2.5 eV, which can reverse the change on switching. So such a difference may come from the face that was found, and not from the film or electrode."], "members": [{"member": "8 cation planes", "r²SCAN+rVV10": -0.44, "PBEsol": -0.44, "LDA": -0.43, "RPBE": -0.45}, {"member": "10 cation planes", "r²SCAN+rVV10": -0.48, "PBEsol": -0.46, "LDA": -0.45, "RPBE": -0.47}, {"member": "12 cation planes", "r²SCAN+rVV10": -0.46, "PBEsol": -0.44, "LDA": -0.43, "RPBE": -0.45}], "agreement": {"margin": 0.05, "all methods": {"on_each_member's_sign": {"agree": 3, "disagree": 0}, "on_each_pair's_order": {"agree": 0, "disagree": 0, "too_close_to_tell": 3}}, "PBEsol against r²SCAN+rVV10": {"on_each_member's_sign": {"agree": 3, "disagree": 0}, "on_each_pair's_order": {"agree": 0, "disagree": 0, "too_close_to_tell": 3}, "mean_difference": 0.0133, "mean_absolute_difference_as_percent_of_the_mean_size": 2.9, "mean_absolute_difference_in_changes_between_members_as_percent_of_their_mean_size": null}, "LDA against r²SCAN+rVV10": {"on_each_member's_sign": {"agree": 3, "disagree": 0}, "on_each_pair's_order": {"agree": 0, "disagree": 0, "too_close_to_tell": 3}, "mean_difference": 0.0233, "mean_absolute_difference_as_percent_of_the_mean_size": 5.1, "mean_absolute_difference_in_changes_between_members_as_percent_of_their_mean_size": null}, "RPBE against r²SCAN+rVV10": {"on_each_member's_sign": {"agree": 3, "disagree": 0}, "on_each_pair's_order": {"agree": 0, "disagree": 0, "too_close_to_tell": 3}, "mean_difference": 0.00333, "mean_absolute_difference_as_percent_of_the_mean_size": 2.2, "mean_absolute_difference_in_changes_between_members_as_percent_of_their_mean_size": null}}}, {"quantity": "the top electrode's effective screening length, in Å", "methods_and_checks": ["Each is a shorted, periodic stack at 0 K, relaxed in r²SCAN+rVV10 in VASP from one domain, with interfaces that the learned potential PET-MAD proposed. The other methods are single points on that structure. The electrodes are strained onto the film, by amounts and in cells that can differ between members. An alloy is one ordered arrangement. A stack with an electrode of pure Fe, Co or Ni has collinear spin, and any other has no spin, even if it's magnetic. A barrier is the distance from the Fermi level to the film's band edge, extrapolated to its outermost cations along the straight line of the electrostatic potential at its middle's atoms, whose slope is the field. In a polar (001) fluorite that line is fitted with a tail from each face, which falls to 31% a plane, so its field is the one that the middle would have without the faces' distortions. The effective screening length is ε₀ times the barrier's change on switching, over the displacement field's. A cubic electrode on a perovskite starts from one registry in both polarities, and otherwise each polarity has its own lowest interfaces. A change in their bonding can outweigh the imperfect screening, and reverse the sign. The barriers' changes on switching also miss our mark. Eight are a mean of 0.7 eV (130%) from measured ones, which is worse than guessing no change. SrRuO₃'s screening length on BaTiO₃ is 2.1 and 3.4 times two measured ones. An electrode twice as thick moved two stacks' changes by 0.05 eV (14 and 10%). Faces of nearly the same energy can have very different barriers, and the search can miss a lower one. Between HfO₂, Hf₀.₅Zr₀.₅O₂ and ZrO₂ on one electrode, beyond the usual shift between those films, 30% of the barriers differed by over 0.25 eV (14% of their mean), and the worst by 2.5 eV, which can reverse the change on switching. So such a difference may come from the face that was found, and not from the film or electrode."], "members": [{"member": "8 cation planes", "r²SCAN+rVV10": -0.033}, {"member": "10 cation planes", "r²SCAN+rVV10": -0.036}, {"member": "12 cation planes", "r²SCAN+rVV10": -0.035}]}, {"quantity": "the field along the polarisation, in MV/cm", "methods_and_checks": ["Each is a shorted, periodic stack at 0 K, relaxed in r²SCAN+rVV10 in VASP from one domain, with interfaces that the learned potential PET-MAD proposed. The other methods are single points on that structure. The electrodes are strained onto the film, by amounts and in cells that can differ between members. An alloy is one ordered arrangement. A stack with an electrode of pure Fe, Co or Ni has collinear spin, and any other has no spin, even if it's magnetic. A barrier is the distance from the Fermi level to the film's band edge, extrapolated to its outermost cations along the straight line of the electrostatic potential at its middle's atoms, whose slope is the field. In a polar (001) fluorite that line is fitted with a tail from each face, which falls to 31% a plane, so its field is the one that the middle would have without the faces' distortions. A cubic electrode on a perovskite starts from one registry in both polarities, and otherwise each polarity has its own lowest interfaces. A change in their bonding can outweigh the imperfect screening, and reverse the sign. The barriers' changes on switching also miss our mark. Eight are a mean of 0.7 eV (130%) from measured ones, which is worse than guessing no change. SrRuO₃'s screening length on BaTiO₃ is 2.1 and 3.4 times two measured ones. An electrode twice as thick moved two stacks' changes by 0.05 eV (14 and 10%). Faces of nearly the same energy can have very different barriers, and the search can miss a lower one. Between HfO₂, Hf₀.₅Zr₀.₅O₂ and ZrO₂ on one electrode, beyond the usual shift between those films, 30% of the barriers differed by over 0.25 eV (14% of their mean), and the worst by 2.5 eV, which can reverse the change on switching. So such a difference may come from the face that was found, and not from the film or electrode."], "members": [{"member": "8 cation planes", "r²SCAN+rVV10": 2.53, "PBEsol": 2.51, "LDA": 2.46, "RPBE": 2.57}, {"member": "10 cation planes", "r²SCAN+rVV10": 2.11, "PBEsol": 2.04, "LDA": 1.98, "RPBE": 2.08}, {"member": "12 cation planes", "r²SCAN+rVV10": 1.67, "PBEsol": 1.58, "LDA": 1.55, "RPBE": 1.63}], "agreement": {"margin": 0.3, "all methods": {"on_each_member's_sign": {"agree": 3, "disagree": 0}, "on_each_pair's_order": {"agree": 3, "disagree": 0}}, "PBEsol against r²SCAN+rVV10": {"on_each_member's_sign": {"agree": 3, "disagree": 0}, "on_each_pair's_order": {"agree": 3, "disagree": 0}, "mean_difference": -0.06, "mean_absolute_difference_as_percent_of_the_mean_size": 2.9, "mean_absolute_difference_in_changes_between_members_as_percent_of_their_mean_size": 8.1}, "LDA against r²SCAN+rVV10": {"on_each_member's_sign": {"agree": 3, "disagree": 0}, "on_each_pair's_order": {"agree": 3, "disagree": 0}, "mean_difference": -0.107, "mean_absolute_difference_as_percent_of_the_mean_size": 5.1, "mean_absolute_difference_in_changes_between_members_as_percent_of_their_mean_size": 7.0}, "RPBE against r²SCAN+rVV10": {"on_each_member's_sign": {"agree": 3, "disagree": 0}, "on_each_pair's_order": {"agree": 3, "disagree": 0}, "mean_difference": -0.01, "mean_absolute_difference_as_percent_of_the_mean_size": 1.7, "mean_absolute_difference_in_changes_between_members_as_percent_of_their_mean_size": 9.3}}}]}